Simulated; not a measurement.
{"formula": "Ti2VPtC", "space_group": "P4/mmm", "property": "altermagnetism and spin splitting", "method": {"name": "r²SCAN", "program": "dft", "known_error": "Its classing of a given order agreed with a second analysis for all 137 antiferromagnets in our tests, so it is as sure as the calculated order and structure."}, "notes": ["The values leave out spin–orbit coupling.", "The remaining notes are on the crystal's structure and ground state.", "r²SCAN can give a metal moments that are too large, or that the real one lacks, and can choose the wrong order."], "structure": {"cell": {"a": 4.163, "c": 3.925}, "sites": [["Ti", "2e", 0, 0.5, 0.5], ["V", "1a", 0, 0, 0], ["Pt", "1c", 0.5, 0.5, 0], ["C", "1b", 0, 0, 0.5]], "relaxed_in": "r²SCAN", "starting_structure": "a calculated one from the Alexandria database"}, "values": {"is_altermagnet": false, "largest_spin_moment_within_a_sphere_μB": 0.99}, "ground_state": {"method": "r²SCAN", "program": "dft", "energy_above_hull_meV_per_atom": 70, "magnetic_order": "antiferromagnetic"}, "notes_on_the_results": {"notes": ["In the calculated order, spins are opposed in all of the V–V pairs at 3.93 Å and in all at 4.16 Å. The real crystal's pattern can be another.", "It isn't an altermagnet, since a translation takes one spin's atoms to the other's, which makes the two spins' bands the same at every k-point. None of the orders that were searched is one."]}}